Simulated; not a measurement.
{"formula": "LiSr3NbO6", "space_group": "R-3c", "property": "lattice thermal conductivity", "of": {"temperature_K": 600}, "method": {"name": "the phonons' Boltzmann equation with three-phonon, four-phonon and isotope scattering, and wave-like tunnelling between branches, on forces from r²SCAN", "program": "The DFT code, phono3py 4.13 and FourPhonon 1.3, with our own scripts for the force constants", "known_error": "In our tests near 300 K, some in PBEsol, crystals that were too anharmonic for this method or had imaginary modes came out at 0.3 to 4 times the measured value."}, "notes": ["The crystal is taken as perfectly ordered, and any mixing of its elements on one kind of site, as in a solid solution, would usually lower the conductivity, and greatly if their masses differ widely.", "Wavevectors q are in the reciprocal axes of the conventional cell.", "The remaining notes are on the crystal's structure and ground state.", "In a wide-gap oxide of Ti, V, Nb, Ta, Mo or W, the gap in r²SCAN is typically 0 to 15% below the measured edge of absorption, by our tests."], "caution": "Some of these results are doubtful; see the notes after them.", "values": {"conductivity_W_per_m_K": null}, "structure": {"cell": {"a": 9.802, "c": 11.17}, "sites": [["Li", "6a", 0, 0, 0.25], ["Sr", "18e", 0.3534, 0, 0.25], ["Nb", "6b", 0, 0, 0], ["O", "36f", 0.0243, 0.1763, 0.3955]], "relaxed_in": "r²SCAN", "starting_structure": "a calculated one from the Materials Project"}, "ground_state": {"method": "r²SCAN", "program": "dft", "energy_above_hull_meV_per_atom": 0, "magnetic_order": "none"}, "notes_on_the_results": {"notes": ["The conductivity isn't settled, since at 600 K the calculated widths of its phonons are on average 55.4% of their frequencies, counting none as over 100%, and we trust this perturbation theory only up to 8%. Without four-phonon scattering, whose calculated rates are unsure once they are so high, the mean width would be 16.2%. The fitted force constants give no imaginary phonon.", "The solution itself came to 0.84 W/(m K), as a mean over directions. That and the figures below may be far off, and count as no values. In our tests, crystals that were too anharmonic mostly came out at 0.4 to 0.9 times their measured conductivities, but CuI at 4 times. The force constants were fitted to the forces in 64 randomly displaced supercells, with Born charges found by perturbation theory with r²SCAN.", "By direction, the solution came to 0.74 W/(m K) in the plane of a and b, and 1.03 along c.", "The heat capacity is 2.79 MJ/(m³ K). In displacements as large as classical thermal motion's, the cubic forces are 23% of the harmonic ones. The strongest bonds set that figure, which says little of a loosely held atom. Over all the modes, most of which carry little heat, the phonons' widths are on average 55.4% of their frequencies, and would be 16.2% without four-phonon scattering. Four-phonon collisions make 52% of the scattering of those that carry the heat.", "Half of the heat is carried by phonons below 114 cm⁻¹, and nine tenths below 581, in a spectrum that reaches 732 and whose widest gap runs from 684 to 724. Half is carried by free paths of over 0.30 nm, in modes that hold 1.3% of the heat capacity. Half is carried by phonons that are faster than 2.7 km/s, and half by those that live longer than 0.13 ps. These medians follow whichever modes still carry the heat, so more scattering can raise them.", "By frequency, in steps of 100 cm⁻¹ from zero, the shares of the heat are 49, 9, 9, 7, 4, 14 and 7%. By branch, counted from the lowest at each wavevector, the first 6 carry 13, 31, 4, 0, 0 and 0%, and the other 60 together 51%.", "These are the 8 modes with the largest shares of the heat on this mesh of 375 wavevectors, each with its number of equivalent wavevectors, its frequency, speed and lifetime, and their joint share: branch 2 at q = (1/5, 0, 0), ×6, 26 cm⁻¹, 3.3 km/s, 2.7 ps, 7.9%; branch 2 at q = (1/5, 0, 1/5), ×6, 36 cm⁻¹, 3.6 km/s, 2.5 ps, 7.0%; branch 2 at q = (0, 1/5, 1/5), ×6, 34 cm⁻¹, 3.4 km/s, 1.3 ps, 3.4%; branch 1 at q = (1/5, 0, 1/5), ×6, 33 cm⁻¹, 3.2 km/s, 1.1 ps, 2.5%; branch 2 at q = (0, 0, 1/5), ×2, 18 cm⁻¹, 3.0 km/s, 4.2 ps, 2.5%; branch 1 at q = (0, 0, 1/5), ×2, 18 cm⁻¹, 3.0 km/s, 4.2 ps, 2.5%; branch 1 at q = (1/5, 0, 0), ×6, 22 cm⁻¹, 2.7 km/s, 1.1 ps, 2.2%; branch 2 at q = (1/5, 0, 2/5), ×6, 48 cm⁻¹, 3.4 km/s, 1.1 ps, 2.2%. The modes nearest Γ also stand for the longer waves that the mesh misses, so their shares, and those of the lowest frequencies, depend on the mesh. The four-phonon rates are sampled at random, so the lifetime and share of a mode that is scattered mostly that way can be far off.", "It would be 45% higher without four-phonon scattering, the same with one isotope of each element, and the same by relaxation times, which treat every collision as resisting the flow. Tunnelling between modes gives 81% of it, or 0.68 W/(m K), which is left out of the shares of the heat above. Our own correction for the longest sound waves, which phono3py's mesh samples poorly, gives 2% of the conductivity. In grains of 100 nm, whose walls scatter every phonon, it is 0.83 W/(m K), or 99% as much. That includes 0.68 W/(m K) of tunnelling, which was calculated again with the walls' scattering added to the modes' widths. Of the heat in those grains, tunnelling aside, half is carried below 128 cm⁻¹ and nine tenths below 584, and the lowest three branches carry 47%. With tunnelling, the conductivity within such a grain is 0.74 W/(m K) along a, 0.74 along b and 1.03 along c. Tunnelling isn't calculated again for the mean values without four-phonon scattering and with one isotope of each element, but is held at 0.68 W/(m K).", "By the fitted force constants, the lowest optical mode at Γ is 75 cm⁻¹, with 51% of its kinetic energy on Sr, 31% on Nb and 12% on Li; and the lowest mode of the waves that double the cell, at q = (0, 1/2, 1), is 46 cm⁻¹, with 54% of its kinetic energy on O and 42% on Sr. A mode can be low because its atoms are heavy, so these shares needn't show which atom is held most loosely.", "At 600 K its phonons are strongly damped. Heat then also shifts their frequencies, which is left out, and can change the value by a third or more.", "A separate calculation of its harmonic spectrum, by frozen waves, found no imaginary mode at its own wavevectors."]}, "run_times": {"this_property": ["Drawing of randomly displaced supercells: 2 s on 4 vCPUs (AMD EPYC).", "r²SCAN single point, 56 runs: from 6 s (110 atoms, 2 k-points) to 40 s (110 atoms, 4 k-points) on 16 vCPUs, summing to 14 min.", "r²SCAN single point, 12 runs (66 atoms, 4 k-points): 19 to 26 s each on 4 vCPUs (AMD EPYC), summing to 4.4 min.", "r²SCAN DFPT permittivity and Born charges with their ground state (22 atoms, 32 k-points, further k-points of its own for the field's response): 15 s on 16 vCPUs (AMD EPYC).", "phono3py and FourPhonon, phonon Boltzmann transport with three-phonon scattering and randomly sampled four-phonon processes, after a fit of force constants to given forces (22 atoms, 375 three-phonon q-points): 5.2 min on 16 vCPUs (AMD EPYC).", "Together these used 5.5 vCPU-hours."]}}